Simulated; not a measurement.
{"formula": "ScHfRuRh", "space_group": "P4mm", "property": "Bader charges", "method": {"name": "r²SCAN, with Bader's analysis of the density", "program": "our DFT code", "known_error": "In our tests on over 100 crystals, our DFT code's and VASP's mean charges of an element differed by 0.01 e in the median, and by about 0.3 e at most, in perchlorates, where our DFT code's match a calculation with all the electrons."}, "notes": ["A Bader charge is not an oxidation state: in a salt it's usually smaller, and in an alloy it also counts how the atoms share the space.", "Our own script averages the atoms' charges, and gives any maximum of the density on a bond between two like atoms of a non-metal or metalloid to those atoms.", "Electrons between the atoms, as in an electride, count as an atom's unless the density has a maximum there.", "The values leave out spin–orbit coupling."], "structure": {"cell": {"a": 3.231, "c": 6.426}, "sites": [["Sc", "1a", 0, 0, 0], ["Hf", "1a", 0, 0, 0.4923], ["Ru", "1b", 0.5, 0.5, 0.2525], ["Rh", "1b", 0.5, 0.5, 0.7432]], "relaxed_in": "r²SCAN", "starting_structure": "a calculated one from the Alexandria database"}, "values": {"mean_charges_e": {"Sc": 1.56, "Hf": 1.61, "Ru": -1.61, "Rh": -1.55}, "mean_basin_volumes_Å3": {"Sc": 10.1, "Hf": 12.8, "Ru": 22.0, "Rh": 22.1}}, "ground_state": {"method": "r²SCAN", "program": "our DFT code", "energy_above_hull_meV_per_atom": 33, "magnetic_order": "none"}, "run_times": {"this_property": ["Our DFT code, r²SCAN single point with Bader charges (4 atoms, 3,150 k-points): 36 s on 4 vCPUs (AMD EPYC)."]}}